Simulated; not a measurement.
{"formula": "Y5Tc2O12", "space_group": "C2/m", "property": "Bader charges", "method": {"name": "r²SCAN, with Bader's analysis of the density", "program": "our DFT code", "known_error": "In our tests on over 100 crystals, our DFT code's and VASP's mean charges of an element differed by 0.01 e in the median, and by about 0.3 e at most, in perchlorates, where our DFT code's match a calculation with all the electrons."}, "notes": ["Sites are numbered by element in the order of the structure's list, and are given only where an element's atoms differ by 0.05 e or more.", "A Bader charge is not an oxidation state: in a salt it's usually smaller, and in an alloy it also counts how the atoms share the space.", "Our own script averages the atoms' charges, and gives any maximum of the density on a bond between two like atoms of a non-metal or metalloid to those atoms.", "The remaining notes are on the crystal's structure and ground state.", "r²SCAN can choose the wrong magnetic order, or give one to a crystal that really has none."], "caution": "The crystal's structure or ground state is in some doubt; see the notes after the results.", "values": {"mean_charges_e": {"Y": 2.25, "Tc": 2.13, "O": -1.29}, "charges_of_unlike_sites_e": {"Y1": 2.28, "Y2": 2.23, "Y3": 2.25, "O1": -1.11, "O2": -1.23, "O3": -1.45, "O4": -1.26}, "mean_basin_volumes_Å3": {"Y": 12.5, "Tc": 9.7, "O": 13.8}}, "structure": {"cell": {"a": 12.355, "b": 5.666, "c": 7.435, "beta": 107.78}, "sites": [["Y", "2a", 0, 0, 0], ["Y", "4i", 0.304, 0, 0.1417], ["Y", "4i", 0.3133, 0, 0.6728], ["Tc", "4h", 0, 0.2212, 0.5], ["O", "4i", 0.0004, 0, 0.2984], ["O", "4i", 0.4989, 0, 0.3227], ["O", "8j", 0.1539, 0.2516, 0.0744], ["O", "8j", 0.164, 0.2521, 0.583]], "relaxed_in": "r²SCAN", "starting_structure": "a calculated one from the Open Quantum Materials Database"}, "ground_state": {"method": "r²SCAN", "program": "our DFT code", "energy_above_hull_meV_per_atom": 0, "magnetic_order": "antiferromagnetic"}, "notes_on_the_results": {"notes": ["The remaining notes are on the crystal's structure and ground state.", "Without a U, the gap in r²SCAN of a compound with moments on an open d shell can be several times too narrow."]}, "run_times": {"this_property": ["Our DFT code, r²SCAN single point with Bader charges (38 atoms, 90 k-points, spin-polarised): 1.9 min on 16 vCPUs (Intel Xeon)."]}}